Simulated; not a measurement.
{"formula": "YPd2GaSi", "space_group": "P4/nmm", "property": "electric field gradients and quadrupole couplings", "method": {"name": "r²SCAN", "program": "our DFT code", "known_error": "In our tests on 74 crystals, 83 quadrupole couplings of various elements lay typically 10% from the measured ones, and within 25% four times in five, though small ones can be far off."}, "notes": ["The gradients are for atoms at rest. Vzz is the tensor's principal value of largest size. A coupling is the size of eQVzz/h, for the isotope's tabulated quadrupole moment Q (Stone, IAEA, INDC(NDS)-0833, 2021). A site's number counts its element's sites in the structure's order."], "caution": "Some of these results are doubtful; see the notes after them.", "values": {"sites": {"Y": {"Vzz_1e21_V_per_m2": 3.62, "asymmetry": 0.0}, "Pd1": {"Vzz_1e21_V_per_m2": 1.02, "asymmetry": 0.0, "isotope": "105Pd", "quadrupole_coupling_size_MHz": 16.2, "highest_NQR_line_MHz": 4.87}, "Pd2": {"Vzz_1e21_V_per_m2": null}, "Ga": {"Vzz_1e21_V_per_m2": -3.08, "asymmetry": 0.0, "Vzz_axis": "along c", "isotope": "69Ga", "quadrupole_coupling_size_MHz": 12.7, "highest_NQR_line_MHz": 6.36}, "Si": {"Vzz_1e21_V_per_m2": -0.71, "asymmetry": 0.0}}}, "structure": {"origin_choice": 2, "cell": {"a": 4.14, "c": 10.29}, "sites": [["Y", "2c", 0.25, 0.25, 0.2475], ["Pd", "2a", 0.75, 0.25, 0], ["Pd", "2c", 0.25, 0.25, 0.6438], ["Ga", "2b", 0.75, 0.25, 0.5], ["Si", "2c", 0.25, 0.25, 0.8714]], "relaxed_in": "r²SCAN", "starting_structure": "a calculated one from the Open Quantum Materials Database"}, "ground_state": {"method": "r²SCAN", "program": "our DFT code", "energy_above_hull_meV_per_atom": 0, "magnetic_order": "none"}, "notes_on_the_results": {"notes": ["In 10²¹ V/m², Vzz comes out as +0.58 (asymmetry 0.00) at Pd2. That isn't given as a value, since it changes much with the k-points.", "By Löwdin's projections, Ga's p orbital along the axis of Vzz holds 0.88 electrons, and the two across it 0.74 each on average. These counts move charge from anions to cations, so they compare only between sites with like neighbours, and to about 0.03 electron. In our tests an imbalance of under 0.2 electron followed the gradient poorly.", "The gradient at Pd1 is what is left of large parts that cancel. In our repeats of gradients over 0.3 × 10²¹ V/m² that passed our other checks, our DFT code's and VASP's sizes differed by over a quarter at 3 of 36 sites of Pd and 12 of 55 of Pt.", "At Y, Pd1 and Si, a coarser mesh of k-points may change the gradient by up to a quarter, or by 0.04 × 10²¹ V/m² where it is small."]}, "run_times": {"this_property": ["Our DFT code, r²SCAN single point with electric field gradients (10 atoms, 2,250 k-points): 14 s on 16 vCPUs (AMD EPYC).", "Our DFT code, r²SCAN single point with electric field gradients (10 atoms, 1,024 k-points): 32 s on 4 vCPUs (AMD EPYC).", "Our DFT code, r²SCAN single point (10 atoms, 486 k-points): 22 s on 4 vCPUs (Intel Xeon).", "Together these used 7.3 vCPU-minutes."]}}